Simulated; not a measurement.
{"formula": "Pd13Ge2", "space_group": "P-1", "property": "plasma frequency and Fermi velocity", "method": {"name": "r²SCAN", "program": "The DFT code and BoltzTraP2 26.3.1", "known_error": "In our tests on 28 metals, its plasma frequencies missed the measured ones by 13% in the median and were mostly too high, most of all in the magnets Fe and FeSn, at 1.7 and 2.6 times the measured."}, "notes": ["The sums over the Fermi surface are at 300 K, without spin–orbit coupling. The plasma frequency is Drude's, unscreened. All electrons are taken to have one mean free path λ, which isn't calculated. Correlations that make electrons heavier are left out."], "caution": "Some of these results are doubtful; see the notes after them.", "structure": {"cell": {"a": 5.027, "b": 6.525, "c": 7.48, "alpha": 69.4, "beta": 78.65, "gamma": 80.85}, "sites": [["Pd", "1a", 0, 0, 0], ["Pd", "2i", 0.054, 0.4179, 0.7069], ["Pd", "2i", 0.2144, 0.1801, 0.2214], ["Pd", "2i", 0.252, 0.5949, 0.9465], ["Pd", "2i", 0.2759, 0.0005, 0.6457], ["Pd", "2i", 0.4432, 0.3889, 0.3932], ["Pd", "2i", 0.4797, 0.8021, 0.1409], ["Ge", "2i", 0.1614, 0.7846, 0.4466]], "relaxed_in": "r²SCAN", "starting_structure": "a calculated one from the Alexandria database"}, "values": {"plasma_frequency_eV": 3.69, "rms_fermi_velocity_1e5_m_per_s": 3.46, "resistivity_times_mean_free_path_1e-16_ohm_m2": 14.4, "lowest_plasma_frequency_eV": 3.36, "highest_plasma_frequency_eV": 3.95, "resistivity_times_mean_free_path_along_best_axis_1e-16_ohm_m2": 12.7, "resistivity_times_mean_free_path_along_worst_axis_1e-16_ohm_m2": 17.3}, "ground_state": {"method": "r²SCAN", "program": "dft", "energy_above_hull_meV_per_atom": 32, "magnetic_order": "none"}, "notes_on_the_results": {"notes": ["The plasma frequency is 3.95 eV at 17° from [11−1], 3.75 at 16° from b and 3.36 at 24° from a, with a root mean square of 3.69. On their own k-mesh, these sums have 0.65 states per eV and atom at the Fermi level.", "The resistivity times λ is 12.7 × 10⁻¹⁶ Ω m² at 21° from [10−1], 13.9 at 8° from b and 17.3 at 27° from [1−11], with a harmonic mean of 14.4.", "A check of the slopes at some points suggests that the interpolation makes the plasma frequency about 4% too low."]}, "run_times": {"this_property": ["r²SCAN single point with band energies, 31 runs (15 atoms, 240 k-points): from 27 s (bands at 158 k-points) to 91 s (bands at 626 k-points) on 16 vCPUs (AMD EPYC), summing to 25 min.", "BoltzTraP2, band interpolation and Boltzmann transport, 3 runs (15 atoms, 11 bands): from 6 s (158 irreducible k-points) to 17 s (1,264 irreducible k-points) on 4 vCPUs (AMD EPYC), summing to 33 s.", "BoltzTraP2, band interpolation and Boltzmann transport, 2 runs (15 atoms, 11 bands): 31 s (3,644 irreducible k-points) and 4.6 min (10,638 irreducible k-points) on 32 vCPUs (Intel Xeon).", "Together these used 9.5 vCPU-hours."]}}